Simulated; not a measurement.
{"formula": "Ag2Bi2Al2S3Cl8", "space_group": "P-62c", "property": "lattice thermal conductivity", "of": {"temperature_K": 600}, "method": {"name": "the phonons' Boltzmann equation with three-phonon, four-phonon and isotope scattering, and wave-like tunnelling between branches, on forces from r²SCAN+rVV10", "program": "The DFT code, phono3py 4.13 and FourPhonon 1.3, with our own scripts for the force constants", "known_error": "In our tests near 300 K, some in PBEsol, crystals that were too anharmonic for this method or had imaginary modes came out at 0.3 to 4 times the measured value."}, "notes": ["The crystal is taken as perfectly ordered, and any mixing of its elements on one kind of site, as in a solid solution, would usually lower the conductivity, and greatly if their masses differ widely.", "An element's sites are numbered in the order in which the structure lists them.", "Wavevectors q are in the reciprocal axes of the conventional cell.", "The vibrations are calculated without spin–orbit coupling, which can shift them with such heavy atoms.", "The remaining notes are on the crystal's structure and ground state.", "r²SCAN+rVV10 puts Cu's and Ag's filled d levels too high, so such a compound's gap is typically 1 to 2 eV too narrow, and can close.", "With spin–orbit coupling a gap in r²SCAN+rVV10 is usually too narrow, so it needn't be nearer the real one than the gap without."], "caution": "Some of these results are doubtful; see the notes after them.", "structure": {"cell": {"a": 6.892, "c": 22.016}, "sites": [["Ag", "2b", 0, 0, 0.25], ["Ag", "2c", "1/3", "2/3", 0.25], ["Bi", "4f", "1/3", "2/3", 0.6709], ["Al", "4f", "1/3", "2/3", 0.0802], ["S", "6h", 0.3794, 0.0475, 0.25], ["Cl", "4f", "1/3", "2/3", 0.5157], ["Cl", "12i", 0.099, 0.7592, 0.1165]], "relaxed_in": "r²SCAN+rVV10", "starting_structure": "a calculated one from the Materials Project"}, "values": {"conductivity_W_per_m_K": null}, "ground_state": {"method": "r²SCAN+rVV10", "program": "dft", "energy_above_hull_meV_per_atom": 6, "magnetic_order": "none"}, "notes_on_the_results": {"notes": ["The conductivity isn't settled, since at 600 K the calculated widths of its phonons are on average 24.5% of their frequencies, counting none as over 100%, and we trust this perturbation theory only up to 8%. Without four-phonon scattering, whose calculated rates are unsure once they are so high, the mean width would be 10.4%. The fitted force constants give no imaginary phonon.", "Much of the heat would pass by tunnelling between modes, which this method overestimates in a crystal of weakly bound layers, chains or molecules. The solution itself came to 0.29 W/(m K), as a mean over directions. That and the figures below may be far off, and count as no values. In our tests, crystals that were too anharmonic mostly came out at 0.4 to 0.9 times their measured conductivities, but CuI at 4 times. The force constants were fitted to the forces in 44 randomly displaced supercells, with Born charges found by perturbation theory with r²SCAN.", "By direction, the solution came to 0.32 W/(m K) in the plane of a and b, and 0.25 along c. The lowest isn't settled, since much of it is tunnelling between modes, which this method overestimates across weakly bound layers or chains.", "The heat capacity is 1.52 MJ/(m³ K). In displacements as large as classical thermal motion's, the cubic forces are 28% of the harmonic ones. The strongest bonds set that figure, which says little of a loosely held atom. Over all the modes, most of which carry little heat, the phonons' widths are on average 24.5% of their frequencies, and would be 10.4% without four-phonon scattering. Four-phonon collisions make 34% of the scattering of those that carry the heat.", "Half of the heat is carried by phonons below 25 cm⁻¹, and nine tenths below 109, in a spectrum that reaches 563 and whose widest gap runs from 352 to 458. Half is carried by free paths of over 3.8 nm, in modes that hold 0.37% of the heat capacity. Half is carried by phonons that are faster than 1.3 km/s, and half by those that live longer than 2.1 ps. These medians follow whichever modes still carry the heat, so more scattering can raise them.", "By frequency, in steps of 50 cm⁻¹ from zero, the shares of the heat are 80, 8, 3, 1, 1 and 4%, with 3% above 300. By branch, counted from the lowest at each wavevector, the first 6 carry 15, 13, 10, 15, 14 and 6%, and the other 96 together 26%.", "These are the 8 modes with the largest shares of the heat on this mesh of 147 wavevectors, each with its number of equivalent wavevectors, its frequency, speed and lifetime, and their joint share: branch 4 at q = (1/7, 0, 0), ×6, 25 cm⁻¹, 2.7 km/s, 3.0 ps, 12.4%; branch 2 at q = (1/7, 0, 0), ×6, 11 cm⁻¹, 1.3 km/s, 8.2 ps, 8.3%; branch 3 at q = (1/7, 0, 1/3), ×12, 17 cm⁻¹, 1.5 km/s, 3.6 ps, 7.3%; branch 5 at q = (1/7, 0, 1/3), ×12, 27 cm⁻¹, 2.4 km/s, 1.2 ps, 6.9%; branch 1 at q = (1/7, 0, 0), ×6, 11 cm⁻¹, 1.2 km/s, 7.3 ps, 6.1%; branch 5 at q = (0, 0, 1/3), ×2, 15 cm⁻¹, 2.9 km/s, 5.9 ps, 5.9%; branch 1 at q = (1/7, 0, 1/3), ×12, 12 cm⁻¹, 1.1 km/s, 4.0 ps, 4.7%; branch 6 at q = (1/7, 0, 0), ×6, 29 cm⁻¹, 2.3 km/s, 1.7 ps, 2.7%. The modes nearest Γ also stand for the longer waves that the mesh misses, so their shares, and those of the lowest frequencies, depend on the mesh. The four-phonon rates are sampled at random, so the lifetime and share of a mode that is scattered mostly that way can be far off.", "It would be 16% higher without four-phonon scattering, the same with one isotope of each element, and the same by relaxation times, which treat every collision as resisting the flow. Tunnelling between modes gives 77% of it, or 0.23 W/(m K), which is left out of the shares of the heat above. Our own correction for the longest sound waves, which phono3py's mesh samples poorly, gives 5% of the conductivity. In grains of 100 nm, whose walls scatter every phonon, it is 0.29 W/(m K), or 100% as much. That includes 0.23 W/(m K) of tunnelling, which was calculated again with the walls' scattering added to the modes' widths. Of the heat in those grains, tunnelling aside, half is carried below 25 cm⁻¹ and nine tenths below 126, and the lowest three branches carry 38%. Tunnelling isn't calculated again for the mean values without four-phonon scattering and with one isotope of each element, but is held at 0.23 W/(m K).", "By the fitted force constants, the lowest optical mode at Γ is 14 cm⁻¹, moving the atoms mostly perpendicular to c, with 48% of its kinetic energy on Bi, 26% on Ag (13% on Ag1 and 13% on Ag2), 13% on Cl (13% on Cl2) and 11% on S; and the lowest mode of the waves that double the cell, at A, is 10 cm⁻¹, moving the atoms mostly perpendicular to c, with 42% of its kinetic energy on Bi, 22% on Ag (11% on Ag1 and 11% on Ag2) and 22% on Cl (17% on Cl2). Under 40 cm⁻¹ the fit can be off by tens of cm⁻¹, and can hide a weak instability. A mode can be low because its atoms are heavy, so these shares needn't show which atom is held most loosely.", "At 600 K its phonons are strongly damped. Heat then also shifts their frequencies, which is left out, and can change the value by a third or more.", "A separate calculation of its harmonic spectrum, by frozen waves, found no imaginary mode at its own wavevectors.", "The remaining notes are on the crystal's structure and ground state.", "The ground state's band edges weren't searched for again with spin–orbit coupling, so its gap with that may be too wide."]}, "run_times": {"this_property": ["Drawing of randomly displaced supercells: 2 s on 4 vCPUs (Intel Xeon).", "r²SCAN+rVV10 single point, 48 runs: from 10 s (102 atoms, 1 k-point) to 46 s (170 atoms, 2 k-points) on 16 vCPUs (AMD EPYC), summing to 21 min.", "r²SCAN DFPT permittivity and Born charges with their ground state (34 atoms, 32 k-points, further k-points of its own for the field's response): 87 s on 16 vCPUs (AMD EPYC).", "phono3py and FourPhonon, phonon Boltzmann transport with three-phonon scattering and randomly sampled four-phonon processes, after a fit of force constants to given forces (34 atoms, 147 three-phonon q-points): 4.4 min on 16 vCPUs (AMD EPYC).", "Together these used 7.1 vCPU-hours."]}}